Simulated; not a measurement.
{"formula": "HgNi2F6", "space_group": "P-31m", "property": "effective masses", "method": {"name": "r²SCAN+U without spin–orbit coupling or phonons, as the bare bands' conductivity masses, averaged over each edge's carriers at 300 K", "program": "The DFT code and BoltzTraP2 26.3.1"}, "notes": ["A carrier's mass is the harmonic mean over directions.", "The distance to the next band is the least at one k-point, among the states within 0.1 eV of the edge.", "Spin–orbit coupling on its heavy atoms can change the masses markedly.", "The moments are held in their order, which a real crystal may have lost at 300 K. Another order, even of nearly the same energy, can halve or double a heavy mass.", "These masses can depend strongly on the U, and with the same U two codes differed by a quarter in one of our tests. Real carriers in such a crystal may hop as small polarons, which are left out.", "Coordinates of k are in the reciprocal axes of the conventional cell.", "The remaining notes are on the crystal's structure and ground state.", "In our tests on five chlorides and bromides, the gap in r²SCAN with a U was up to 1.5 eV too narrow. We have tested no fluoride, whose gap may be several eV too narrow.", "r²SCAN+U can choose the wrong magnetic order, or give one to a crystal that really has none."], "caution": "Some of these results are doubtful; see the notes after them.", "structure": {"cell": {"a": 5.237, "c": 4.895}, "sites": [["Hg", "1a", 0, 0, 0], ["Ni", "2d", "1/3", "2/3", 0.5], ["F", "6k", 0.3583, 0, 0.2782]], "relaxed_in": "r²SCAN+U (U = 2.4 eV on Ni)", "starting_structure": "a calculated one from the Alexandria database"}, "values": {"electron_mass_mₑ": 0.53, "electron_density_of_states_mass_mₑ": 0.52, "effective_density_of_conduction_states_at_300_K_per_cm3": 9.3e+18, "conduction_bottom_at": "Γ", "distance_to_the_next_conduction_band_of_its_spin_eV": 2.56, "hole_mass_mₑ": 3.8, "hole_masses_by_direction_mₑ": {"in the ab plane": 4.7, "along c": 2.7}, "hole_density_of_states_mass_mₑ": 5.8, "effective_density_of_valence_states_at_300_K_per_cm3": 3.5e+20, "valence_top_at": "near k = (0, 0, 0.3)", "distance_to_the_next_valence_band_of_its_spin_eV": 0.03}, "ground_state": {"method": "r²SCAN+U", "program": "dft", "energy_above_hull_meV_per_atom": 22, "magnetic_order": "antiferromagnetic"}, "notes_on_the_results": {"on_the_method": {"known_error": "We have no test on magnets or on bands as narrow as its holes', whose masses depend strongly on the functional and the U, and whose real carriers often hop as small polarons."}}, "run_times": {"this_property": ["r²SCAN+U single point with band energies, 5 runs (9 atoms, 392 k-points, spin-polarised): from 14 s (bands at 70 k-points) to 35 s (bands at 320 k-points) on 16 vCPUs (Intel Xeon), summing to 1.9 min.", "r²SCAN+U single point with band energies, 2 runs (9 atoms, 392 k-points, spin-polarised): 35 s (bands at 1 k-point) and 51 s (bands at 46 k-points) on 4 vCPUs (Intel Xeon).", "BoltzTraP2, band interpolation and Boltzmann transport (9 atoms, 8 bands, 360 irreducible k-points): 56 s on 4 vCPUs (AMD EPYC).", "Together these used 40 vCPU-minutes."]}}